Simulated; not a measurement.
{"formula": "HgCdTe2", "space_group": "P-4m2", "property": "surface energy and band edges", "of": {"face": "(1 0 0)", "terminations": ["HgTe, with CdTe at 2.31 Å beneath it as cut", "CdTe, with HgTe at 2.31 Å beneath it as cut"]}, "method": {"name": "r²SCAN+rVV10 on a slab, with HSE06 for the band edges that are marked so", "program": "dft", "known_error": "In our tests on ten faces, ionisation energies were on average 0.4 eV off in HSE06 and 0.8 in r²SCAN, and up to 1.1 and 1.7 too low (MgO), and seven faces' affinities 0.3 and 0.4 eV off on average, and up to 0.9 and 1.2; the surface energy is untested."}, "notes": ["The cut breaks 3.3 Cd–Te (2.82 Å) and 3.3 Hg–Te (2.83 Å) bonds per nm², for the two new faces together.", "The slab's two sides differ, so its energy and stress are their means, and any pair of numbers is in the order of the terminations.", "The slab is bare and stoichiometric. A learned potential (PET-OMat) chose its cut and starting positions, from which r²SCAN+rVV10 relaxed it, with its middle held. A reconstruction may have been missed.", "The remaining notes are on the crystal's structure and ground state.", "The ground state's two gaps alone don't show whether spin–orbit coupling has inverted the bands.", "With spin–orbit coupling a gap in r²SCAN+rVV10 is usually too narrow, unless the bands are inverted, so it needn't be nearer the real one than the gap without."], "caution": "Some of these results are doubtful; see the notes after them.", "structure": {"cell": {"a": 4.615, "c": 6.511}, "sites": [["Hg", "1a", 0, 0, 0], ["Cd", "1c", 0.5, 0.5, 0.5], ["Te", "2g", 0, 0.5, 0.2511]], "relaxed_in": "r²SCAN+rVV10", "starting_structure": "an ordered model of a disordered alloy, made by putting other elements into a structure from the Materials Project or the Crystallography Open Database and relaxing it with the learned potential PET-OMat", "slab": {"atoms": 20, "thickness_A": 23.1, "surface_cell": {"a": 4.61, "b": 6.51, "gamma": 90.0}}}, "values": {"mean_surface_energy_J_per_m2": 0.31, "ionisation_energy_eV": [5.32, 5.2], "electron_affinity_eV": [5.02, 4.9], "ionisation_energy_hse06_eV": [5.55, 5.41], "electron_affinity_hse06_eV": [4.83, 4.7], "mean_tensile_surface_stress_averaged_over_directions_N_per_m": 0.3, "outer_atoms_move_out_from_slab_middle_A": [{"Hg": -0.64, "Te": 0.22}, {"Cd": -0.61, "Te": 0.26}]}, "ground_state": {"method": "r²SCAN+rVV10", "program": "dft", "energy_above_hull_meV_per_atom": 5, "magnetic_order": "none"}, "notes_on_the_results": {"notes": ["The values leave out spin–orbit coupling, which takes the crystal's gap from 0.30 to 0.06 eV, and can move both band edges. If it inverts the bands, the real face may have states that cross the gap.", "Another cut of this face gives 0.38 J/m².", "The remaining notes are on the crystal's structure and ground state.", "In r²SCAN+rVV10, a gap as narrow as this crystal's is often half the real one, or less."]}, "run_times": {"this_property": ["The learned potential PET-OMat, first guess at the structure, which DFT may not use (4 atoms): 7 s on 4 vCPUs (AMD EPYC).", "The learned potential PET-OMat, screening and relaxations of candidate slabs, 3 runs (at most 128 atoms): from 26 s (1 face) to 2.2 min (12 faces) on 16 vCPUs, summing to 3.1 min.", "r²SCAN+rVV10 relaxation in a fixed cell (16 atoms, 16 k-points, cell with vacuum, 7 steps): 70 s on 4 vCPUs (Intel Xeon 6975P-C).", "r²SCAN+rVV10 relaxation in a fixed cell, 7 runs (cell with vacuum): from 17 s (12 atoms, 20 k-points, 4 steps) to 93 s (40 atoms, 10 k-points, 6 steps) on 16 vCPUs (AMD EPYC), summing to 5.8 min.", "r²SCAN+rVV10 single point, 9 runs: from 12 s (16 atoms, 9 k-points, cell with vacuum) to 58 s (24 atoms, 8 k-points, cell with vacuum) on 4 vCPUs, summing to 3.3 min.", "r²SCAN+rVV10 single point, 8 runs (cell with vacuum): from 16 s (28 atoms, 6 k-points) to 73 s (40 atoms, 21 k-points) on 16 vCPUs, summing to 4.8 min.", "r²SCAN+rVV10 single point with band energies, 4 runs (cell with vacuum): from 24 s (24 atoms, 25 k-points, bands at 10 k-points) to 2.3 min (40 atoms, 21 k-points, bands at 18 k-points) on 16 vCPUs (AMD EPYC), summing to 5.4 min.", "r²SCAN+rVV10 single point with band energies, 2 runs (4 atoms, bands at 1 k-point): 7 s (108 k-points) and 8 s (245 k-points) on 4 vCPUs (AMD EPYC).", "HSE06 single point (4 atoms, 108 k-points): 9 s on 16 vCPUs (Intel Xeon Platinum 8488C).", "HSE06 single point, 4 runs (cell with vacuum): from 3.3 min (12 atoms, 12 k-points) to 78 min (28 atoms, 6 k-points) on 16 vCPUs, summing to 1.7 h.", "Together these used 33 vCPU-hours.", "These runs were for 4 cuts of its faces together."]}}